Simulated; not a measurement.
{"series": "Interstitial H, in a stack of amorphous HfO₂ between Ru(0001) electrodes, by its depth", "what_changes": "its depth", "about": "These values are gathered from the members' own records, and the series may have further members that aren't given here. A pair of members is compared in the methods that have both. The methods disagree on it if two put it in opposite orders, each by more than any stated margin, and it's otherwise too close to tell if one is within that margin. Signs are counted likewise. A percentage is null where the mean size is within the margin. Agreement between methods doesn't show that they're right.", "quantities": [{"quantity": "the formation energy at the electrode's Fermi level, with atoms from their elements, in eV"}, {"quantity": "the shift of the electron barrier at the nearer interface, in eV", "methods_and_checks": ["Plane-wave PAW DFT, with waves that fade out about a cutoff of 510 eV and end at 561, a shifted 2×2×1 k-mesh and 0.2 eV of Gaussian smearing, extrapolated to none. The meta-GGA r²SCAN relaxed all the atoms, and so did the screened hybrid HSE06 for a defect that was put over 3.5 Å into the oxide. The other values, with the meta-GGA LAK's and the GGA PBEsol's, are single points on r²SCAN's structures. Each functional's last run had a search for lower electronic states, and a free spin unless a note says otherwise. A hybrid gives the oxide the widest gap of these, and is the least suited to the metal. Against 10 measured barriers for electrons, in stacks with stoichiometric interfaces, HSE06 was 1.34 eV off on average (42% of their size), mostly too low. That failed our check, as it did no better between like cases than predicting no change. Against 8 measured barriers for electrons, in stacks with oxidised interfaces, HSE06 was 0.80 eV off on average (25% of their size), mostly too low. That failed our check, as it did no better between like cases than predicting no change. A defect's shift of the barrier had the measured sign in 9 of 9 cases in HSE06, as a median over sites, though 7 of those medians were under 0.1 eV. No formation energy or size of a shift was checked. The members also differ in their sites' own bonding. The cell is neutral, so any charge on the defect comes from the electrodes, whose Fermi level sets it. Every value is for this cell's 10.5 × 10¹³ defects per cm², with no correction to a lone defect. Inside the oxide that density favours smaller charges, lowers a positive defect's levels and raises a negative one's. No value has vibrations or temperature. "], "members": [{"member": "3.2 Å inside the electrode from interface 1", "note": "With a free spin HSE06 makes a false magnet of this electrode (0.26 μB on its average atom), so its values here have no spin.", "HSE06": 0.0, "LAK": 0.0, "r²SCAN": 0.0, "PBEsol": 0.0}, {"member": "1.1 Å from the electrode's outer plane at interface 1", "note": "With a free spin HSE06 makes a false magnet of this electrode (0.26 μB on its average atom), so its values here have no spin.", "HSE06": 0.02, "LAK": 0.01, "r²SCAN": 0.01, "PBEsol": 0.01}, {"member": "4.2 Å from the electrode's outer plane at interface 1, in the amorphous HfO₂", "note": "In HSE06 charge +1 is only 0.05 eV higher. In LAK charge +1 is only 0.06 eV higher. In r²SCAN charge +1 is only 0.03 eV higher. With a free spin HSE06 makes a false magnet of this electrode (0.26 μB on its average atom), so its values here have no spin.", "HSE06": -0.35, "LAK": -0.33, "r²SCAN": -0.32}], "agreement": {"margin": 0.02, "all methods": {"on_each_member's_sign": {"agree": 1, "disagree": 0, "too_close_to_tell": 2}, "on_each_pair's_order": {"agree": 2, "disagree": 0, "too_close_to_tell": 1}}, "LAK against HSE06": {"on_each_member's_sign": {"agree": 1, "disagree": 0, "too_close_to_tell": 2}, "on_each_pair's_order": {"agree": 2, "disagree": 0, "too_close_to_tell": 1}, "mean_difference": 0.00333, "mean_absolute_difference_as_percent_of_the_mean_size": 8.1, "mean_absolute_difference_in_changes_between_members_as_percent_of_their_mean_size": 8.1}, "r²SCAN against HSE06": {"on_each_member's_sign": {"agree": 1, "disagree": 0, "too_close_to_tell": 2}, "on_each_pair's_order": {"agree": 2, "disagree": 0, "too_close_to_tell": 1}, "mean_difference": 0.00667, "mean_absolute_difference_as_percent_of_the_mean_size": 10.8, "mean_absolute_difference_in_changes_between_members_as_percent_of_their_mean_size": 10.8}, "PBEsol against HSE06": {"on_each_member's_sign": {"agree": 0, "disagree": 0, "too_close_to_tell": 2}, "on_each_pair's_order": {"agree": 0, "disagree": 0, "too_close_to_tell": 1}, "mean_difference": -0.005, "mean_absolute_difference_as_percent_of_the_mean_size": null, "mean_absolute_difference_in_changes_between_members_as_percent_of_their_mean_size": null}}}]}